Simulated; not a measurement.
{"formula": "Mn3(PO4)2", "space_group": "P2_1/c", "property": "vacancy", "of": {"defect": "Mn vacancy", "site": ["Mn", "2a", 0, 0, 0], "charge": 0}, "method": {"name": "r²SCAN+U (U = 1.7 eV on Mn) supercell, relaxed in a fixed cell", "program": "dft", "known_error": ""}, "notes": ["It is in a ferrimagnetic supercell of 104 atoms that repeats every 11.2 Å.", "With a U, the energy of elemental Mn has a shift that is fitted to measured formation enthalpies.", "In the compound the chemical potential of Mn is at most its element's, and wherever it is lower, the vacancy costs less by as much.", "Only the neutral defect was calculated, though in a crystal with a gap a charged one may cost less.", "An element's sites are numbered in the order in which the structure lists them.", "The remaining notes are on the crystal's structure and ground state.", "In our tests on oxides of divalent Mn or Ni, the gap in r²SCAN with a U was mostly too narrow, by up to 1.8 eV.", "r²SCAN+U can choose the wrong magnetic order, or give one to a crystal that really has none."], "caution": "The crystal's structure or ground state is in some doubt; see the notes after the results.", "values": {"formation_energy_with_its_atom_put_in_its_element_eV": 5.2, "element_as": "Mn's fitted energy", "change_of_net_moment_muB": 3.0}, "structure": {"cell": {"a": 5.254, "b": 6.685, "c": 9.979, "beta": 116.33}, "sites": [["Mn", "2a", 0, 0, 0], ["Mn", "4e", 0.2848, 0.1574, 0.3732], ["P", "4e", 0.3438, 0.6665, 0.3067], ["O", "4e", 0.1319, 0.7089, 0.1434], ["O", "4e", 0.2371, 0.0151, 0.8626], ["O", "4e", 0.3573, 0.1281, 0.1829], ["O", "4e", 0.3679, 0.6562, 0.9108]], "relaxed_in": "r²SCAN+U (U = 1.7 eV on Mn)", "starting_structure": "a measured one from the Crystallography Open Database"}, "ground_state": {"method": "r²SCAN+U", "program": "dft", "energy_above_hull_meV_per_atom": 0, "magnetic_order": "ferrimagnetic", "kind_of_order_is_decided_in_this_method": false}, "notes_on_the_results": {"notes": ["Of the sites that DFT relaxed, the cheapest is Mn1.", "Relaxing moves the nearest atoms: 6 O by 0.09 to 0.25 Å outwards. The distances that shorten by 0.4 Å or more, to under 3.6 Å, are 2 O–O from 3.45 to 2.94 Å.", "The crystal's gap in r²SCAN+U is 3.54 eV, and the vacancy leaves 2.0 empty states in it, about 0.7 eV above the valence band, and 2.0 empty states in it, about 3.1 eV above the valence band. Further empty levels lie down to about 0.3 eV under the conduction band, and its filled levels lie up to about 0.1 eV above the valence band.", "If Mn's charge in the crystal is +2, as was assumed, its vacancy leaves two holes. A U can hold them on single atoms, so relaxations were started with them on chosen atoms, and with none chosen. In the lowest, they go mainly to 2 Mn at 3.3 Å from the empty site. The moment within those atoms' spheres is 3.3 μB, against 4.2 in the crystal. Every start ended in that state. No start put a lone hole on a single anion. Other placements may be lower.", "A learned potential (PET-OMat) gave DFT its first guesses, and found no other low minimum by pushing the atoms around this vacancy. Four further starting structures for DFT, on one of the sites, had a new bond between two of the vacancy's anions, or one anion moved into the empty site. Those gave no clearly lower form. Also relaxed: Mn2, 0.04 eV higher (its largest move is O's 0.50 Å and its shortest new contact is Mn–O at 2.38 Å).", "The remaining notes are on the crystal's structure and ground state.", "The magnetic order is undecided, since the lowest states are too close to rank with confidence.", "The gap depends on the order: in r²SCAN+U and on the same k-points, another state, with opposed spins and no net moment, has a gap that is 0.24 eV wider."]}, "run_times": {"this_property": ["The learned potential PET-OMat, relaxations of a supercell with a vacancy (103 atoms, 2 defect positions): 3.6 min on 16 vCPUs (AMD EPYC).", "r²SCAN+U relaxation in a fixed cell, 19 runs (9 k-points, spin-polarised): from 37 s (104 atoms, 6 steps) to 27 min (103 atoms, 29 steps) on 16 vCPUs, summing to 2.5 h.", "r²SCAN+U single point, 2 runs (26 atoms, spin-polarised): 31 s (64 k-points) and 59 s (36 k-points) on 4 vCPUs.", "r²SCAN+U single point, 2 runs (103 atoms, 16 k-points, spin-polarised): 1.8 to 3.1 min each on 16 vCPUs (Intel Xeon).", "Together these used 43 vCPU-hours.", "Its runs, timed or not, include those on the perfect crystal, but not any shared ones behind its element's energy."]}}